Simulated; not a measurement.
{"formula": "Ru3CuAl4", "space_group": "Pmmm", "property": "orbital make-up of the electronic states", "method": {"name": "r²SCAN, with Löwdin's projections of the states", "program": "our DFT code", "known_error": "In our tests on 61 crystals, our DFT code and VASP agreed within 0.05 eV on a centre and 1 point on a share nine times in ten, but another choice of orbitals often changes a share by 10 to 60% of itself, and typically moves a centre by 0.1 eV, or by 0.3 for an early metal's d and 0.7 for a metal's p."}, "notes": ["Our DFT code projects the states on free atoms' orbitals, made orthogonal by Löwdin's method, and our own script averages over energy, so counts and shares are approximate.", "A shell's centre is the mean energy of the middle 80% of its filled states, over all its element's atoms, and its marks are the means around their 10% and 90% points. Its count includes its share of the bonds, so a formally empty shell has one too.", "Energies are from the Fermi level, and states are counted down to −12 eV, or −17 for Al 3p. A shell may have gaps between its marks, so its centre is a mean and needn't be a level. Weight in a distant band can pull a mark far out, and the centre too.", "Densities of states are of both spins, and are converged to about 5%, except beside narrow peaks and in dips. Those at the Fermi level are averaged over about 0.1 eV, so beside a steep edge they take in its tail.", "The rest of the states lies in shells that aren't named, such as most elements' outer s, or in no orbital, as between the atoms. Most metals' empty p shells aren't projected on, so their neighbours' counts and shares take in part of that weight."], "values": {"filled_shells": {"Ru 4d": {"electrons_per_atom": 7.7, "centre_eV": -2.42, "lower_mark_eV": -5.1, "upper_mark_eV": -0.8}, "Cu 3d": {"electrons_per_atom": 9.7, "centre_eV": -3.92, "lower_mark_eV": -5.1, "upper_mark_eV": -2.7}, "Al 3p": {"electrons_per_atom": 2.1, "centre_eV": -4.12, "lower_mark_eV": -7.7, "upper_mark_eV": -1.3}}, "states_at_the_fermi_level_per_eV_per_atom": 0.23, "mean_states_per_eV_per_atom_in_ranges_from_the_fermi_level": {"−1.5 to 0 eV": 0.75, "−0.3 to 0 eV": 0.24, "0 to 0.3 eV": 0.22, "0 to 1.5 eV": 0.28}, "shares_at_the_fermi_level_percent": {"Ru 4d": 59, "Al 3p": 27, "Cu 3d": 2, "the rest": 12}, "states_at_the_fermi_level_per_eV_per_atom_of_its_element": {"Ru 4d": 0.35, "Cu 3d": 0.034, "Al 3p": 0.12}}, "structure": {"cell": {"a": 3.056, "b": 4.132, "c": 8.334}, "sites": [["Ru", "1a", 0, 0, 0], ["Ru", "2r", 0, 0.5, 0.2651], ["Cu", "1c", 0, 0, 0.5], ["Al", "1f", 0.5, 0.5, 0], ["Al", "1h", 0.5, 0.5, 0.5], ["Al", "2s", 0.5, 0, 0.2404]], "relaxed_in": "r²SCAN", "starting_structure": "a calculated one from the Alexandria database"}, "ground_state": {"method": "r²SCAN", "program": "our DFT code", "energy_above_hull_meV_per_atom": 0, "magnetic_order": "none"}, "notes_on_the_results": {"notes": ["Within 1.5 eV of the Fermi level the density of states, per eV and atom and averaged over about 0.1 eV, is highest (1.23) at −1.25 eV. It stays above half of that from −2.18 to −0.48 eV, which reaches beyond those 1.5 eV. Within 1.5 eV of the Fermi level it is lowest (0.22) at +0.15 eV."]}, "run_times": {"this_property": ["Our DFT code, r²SCAN single point with density of states (8 atoms, 540 k-points, 2,688-point k-mesh for the density of states): 26 s on 16 vCPUs (AMD EPYC)."]}}